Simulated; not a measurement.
{"formula": "Li5VCl8", "space_group": "Cmmm", "property": "Bader charges", "method": {"name": "r²SCAN+U (U = 1 eV on V), with Bader's analysis of the density", "program": "our DFT code", "known_error": "In our tests on over 100 crystals, our DFT code's and VASP's mean charges of an element differed by 0.01 e in the median, and by about 0.3 e at most, in perchlorates, where our DFT code's match a calculation with all the electrons."}, "notes": ["Sites are numbered by element in the order of the structure's list, and are given only where an element's atoms differ by 0.05 e or more.", "A Bader charge is not an oxidation state: in a salt it's usually smaller, and in an alloy it also counts how the atoms share the space.", "Our own script averages the atoms' charges, and gives any maximum of the density on a bond between two like atoms of a non-metal or metalloid to those atoms.", "The remaining notes are on the crystal's structure and ground state.", "In our tests on five chlorides and bromides, the gap in r²SCAN with a U was up to 1.5 eV too narrow.", "r²SCAN+U can choose the wrong magnetic order, or give one to a crystal that really has none."], "caution": "The crystal's structure or ground state is in some doubt; see the notes after the results.", "structure": {"cell": {"a": 7.199, "b": 10.332, "c": 7.21}, "sites": [["Li", "2a", 0, 0, 0], ["Li", "8m", 0.25, 0.25, 0.2363], ["V", "2d", 0, 0, 0.5], ["Cl", "4i", 0, 0.2438, 0], ["Cl", "4j", 0, 0.2357, 0.5], ["Cl", "8o", 0.2335, 0, 0.2668]], "relaxed_in": "r²SCAN+U (U = 1 eV on V)", "starting_structure": "a calculated one, made by putting other elements into a structure from the Materials Project or the Crystallography Open Database and relaxing it with the learned potential PET-OMat"}, "values": {"mean_charges_e": {"Li": 0.91, "V": 1.78, "Cl": -0.79}, "charges_of_unlike_sites_e": {"Cl1": -0.9, "Cl2": -0.8, "Cl3": -0.74}, "mean_basin_volumes_Å3": {"Li": 3.6, "V": 9.3, "Cl": 29.9}}, "ground_state": {"method": "r²SCAN+U", "program": "our DFT code", "energy_above_hull_meV_per_atom": 0, "magnetic_order": "antiferromagnetic", "kind_of_order_is_decided_in_this_method": false}, "notes_on_the_results": {"notes": ["The remaining notes are on the crystal's structure and ground state.", "The magnetic order is undecided, since the lowest states are too close to rank with confidence.", "The gap depends on the order: in r²SCAN+U and on the same k-points, another state, with a net moment of 2.0 μB per formula unit, has a gap that is 0.14 eV narrower."]}, "run_times": {"this_property": ["Our DFT code, r²SCAN+U single point with Bader charges (28 atoms, 72 k-points, spin-polarised): 29 s on 16 vCPUs (Intel Xeon)."]}}